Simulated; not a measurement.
{"material": "amorphous Zn₃₇Al₃₆Si₂₇ oxide", "family": "silicate glasses and oxynitrides", "design": {"base": "Al", "second": "Si", "second_percent": 27, "third": "Zn", "third_percent": 37, "fourth": null, "fourth_percent": 0, "nitrogen": 0}, "nominal_atomic_percent": {"Al": 14.69, "O": 59.18, "Si": 11.02, "Zn": 15.1}, "method": "One cell of this glass, which learned potentials quenched from the melt and DFT then relaxed. One cell's values scatter about the glass's. Springs kept the hot anions from pairing. So fast a quench leaves more disorder than a real glass has, and the composition may really crystallise or unmix. VASP then calculated the cells in r²SCAN+rVV10 at one k-point, without spin. A cell counts as relaxed if no force is over 0.15 eV/Å. A learned potential proposes how the ions follow a strain or a field, and directions in which it slides are pinned. That can leave one cell's modulus a fifth too high. The moduli are Voigt's averages, an upper bound. Neighbours are counted within 1.32 times the cation's usual distance to its three nearest anions, and their means are over the cations. The mean bond length averages each kind of bond's median. The formation energy is from the elements' crystals and molecules, whose runs had their own cutoff and k-meshes, with no correction. The electrons' responses are plain r²SCAN's. The spectrum is of independent electrons on a finer mesh, with the empty bands raised by HSE06's shift. Tauc's line is fitted where α is 30,000 to 200,000 per cm, and no gap is given where it ends well below the cells' lowest transitions. The index is at 633 nm, from ε∞ in a finite field, with that spectrum's dispersion.", "check_against_measurements": {"summary": "Against measurements on dense films and bulk glasses of oxides and oxynitrides, this method's mean error, and its root-mean-square error in a change, were: density 1% low and 5% (45 cases); Young's modulus 18% low and 21% (29 cases); index 1% high and 3% (34 cases); dielectric constant κ 3% low and 37% (76 cases); Tauc gap 13% low and 23% (31 cases, and 1 with no value). Over amorphous materials of all sorts, they were 1% high and 2% for 50 bond lengths, and 1% high and 13% for 53 coordination numbers. No formation energy or thermal conductivity was compared.", "properties": {"density": {"bar": "met", "least_change_taken_as_resolved": "12%"}, "Young's modulus": {"bar": "missed, with an error in a change of 21% (23% among films), against a bar of 11% and 64% for predicting no change", "least_change_taken_as_resolved": "26%"}, "refractive index": {"bar": "missed, with an error in a change of 4.1% among films, against a bar of 3.5% and 19% for predicting no change", "least_change_taken_as_resolved": "7%"}, "dielectric constant κ": {"bar": "missed, with an error in a change of 37% (45% among films), against a bar of 15% and 90% for predicting no change", "least_change_taken_as_resolved": "45%"}, "Tauc gap": {"bar": "missed, with an error in a change of 23%, against a bar of 9% and 39% for predicting no change", "least_change_taken_as_resolved": "26%"}, "mean bond length": {"bar": "missed, with an error in a change of 2.7% among films, against a bar of 2% and 22% for predicting no change", "least_change_taken_as_resolved": "4%"}, "mean coordination number": {"bar": "missed, with an error in a change of 13% (15% among films), against a bar of 10% and 69% for predicting no change", "least_change_taken_as_resolved": "17%"}}}, "atoms_in_the_cell": {"Al": 16, "O": 61, "Si": 11, "Zn": 15}, "density_g_per_cm3": 3.677, "youngs_modulus_gpa": 102.259, "mean_coordination": 4.238, "mean_bond_length_angstrom": 1.822, "formation_energy_ev_per_atom": -2.657, "static_dielectric_constant": 8.637, "refractive_index": 1.703, "bulk_modulus_gpa": 77.573, "shear_modulus_gpa": 39.936, "electronic_dielectric_constant": 2.848, "hse06_gap_between_levels_at_gamma_ev": 4.548, "failures": [], "structure_from_the_learned_potential": {"cubic_cell_side_angstrom": 10.731, "positions_angstrom": {"Al": [[0.24, 7.888, 4.753], [9.478, 10.634, 3.226], [4.074, 1.229, 6.735], [3.382, 7.646, 8.791], [8.555, 2.754, 7.71], [1.051, 1.731, 7.725], [9.849, 7.946, 9.801], [1.477, 10.174, 9.174], [3.523, 5.089, 7.249], [2.976, 3.059, 2.225], [6.886, 9.881, 3.717], [4.881, 1.401, 0.939], [1.021, 5.333, 8.95], [1.038, 1.793, 4.439], [8.492, 2.142, 4.407], [3.662, 3.582, 4.915]], "O": [[3.634, 1.416, 2.213], [7.531, 4.156, 0.482], [8.156, 3.244, 3.041], [3.067, 9.376, 8.87], [7.966, 9.622, 2.302], [9.975, 9.248, 4.258], [9.908, 5.053, 1.534], [7.924, 0.488, 4.159], [5.182, 5.769, 1.304], [8.027, 2.759, 5.974], [1.858, 0.242, 4.602], [6.305, 5.93, 9.62], [2.256, 2.921, 3.931], [6.469, 2.033, 1.418], [8.217, 8.269, 9.285], [9.123, 2.001, 0.816], [5.073, 10.339, 1.013], [6.869, 10.431, 9.472], [0.356, 4.873, 7.372], [4.789, 4.295, 6.271], [8.369, 6.532, 3.501], [4.195, 4.274, 3.256], [3.361, 6.761, 2.987], [7.242, 6.086, 5.982], [3.946, 3.22, 0.592], [5.265, 10.006, 4.262], [4.924, 1.495, 9.827], [4.338, 1.967, 5.184], [5.599, 0.713, 7.398], [1.599, 5.979, 1.219], [1.146, 10.724, 7.196], [10.113, 2.223, 8.236], [0.55, 4.153, 10.186], [6.813, 7.744, 0.851], [4.386, 7.611, 10.307], [8.368, 10.178, 7.292], [3.568, 10.265, 6.337], [1.357, 3.384, 1.681], [10.143, 8.263, 0.806], [10.029, 6.263, 9.37], [8.203, 4.521, 7.893], [2.881, 2.071, 7.651], [1.575, 8.547, 5.766], [10.117, 1.5, 4.001], [10.276, 4.564, 5.045], [0.841, 2.565, 6.074], [1.791, 6.919, 8.652], [0.087, 9.095, 8.926], [6.27, 8.596, 7.589], [0.77, 6.582, 3.741], [2.737, 4.543, 8.716], [7.222, 8.455, 4.804], [2.399, 4.71, 5.819], [1.585, 8.489, 2.351], [10.654, 10.578, 1.953], [4.22, 6.692, 7.552], [1.354, 1.235, 9.5], [1.695, 9.728, 0.199], [9.972, 7.408, 6.186], [5.753, 6.392, 3.845], [7.264, 2.225, 8.754]], "Si": [[0.626, 4.633, 1.016], [7.907, 2.831, 1.416], [7.511, 9.36, 8.357], [4.633, 5.798, 2.859], [5.714, 6.832, 0.118], [6.158, 1.093, 8.865], [2.01, 10.096, 5.96], [0.625, 9.315, 1.328], [1.808, 6.895, 2.546], [0.814, 4.216, 5.974], [7.152, 6.843, 4.529]], "Zn": [[10.477, 2.138, 10.259], [5.645, 4.003, 0.273], [0.617, 7.903, 7.496], [3.093, 2.756, 9.528], [5.4, 9.546, 6.161], [8.545, 7.702, 1.936], [9.284, 5.665, 6.744], [8.42, 5.165, 9.784], [6.175, 6.655, 7.743], [9.497, 4.879, 3.339], [3.674, 9.521, 0.093], [8.88, 9.153, 5.86], [3.926, 0.55, 3.849], [6.672, 4.126, 6.357], [6.838, 9.732, 0.66]]}}, "structure_relaxed_by_dft": {"cubic_cell_side_angstrom": 10.68, "positions_angstrom": {"Al": [[0.213, 7.839, 4.715], [9.415, 10.597, 3.188], [4.071, 1.212, 6.689], [3.392, 7.632, 8.727], [8.51, 2.748, 7.71], [1.044, 1.724, 7.683], [9.809, 7.903, 9.755], [1.48, 10.124, 9.118], [3.512, 5.083, 7.2], [2.952, 3.063, 2.211], [6.834, 9.838, 3.69], [4.849, 1.401, 0.948], [1.039, 5.315, 8.9], [1.021, 1.781, 4.405], [8.439, 2.138, 4.405], [3.654, 3.548, 4.898]], "O": [[3.563, 1.408, 2.174], [7.476, 4.118, 0.492], [8.093, 3.246, 3.048], [3.07, 9.356, 8.802], [7.94, 9.584, 2.294], [9.928, 9.218, 4.223], [9.832, 5.102, 1.472], [7.862, 0.491, 4.155], [5.144, 5.757, 1.318], [7.99, 2.747, 5.978], [1.834, 0.231, 4.556], [6.201, 5.83, 9.601], [2.244, 2.906, 3.92], [6.449, 1.954, 1.445], [8.18, 8.178, 9.209], [9.096, 2.003, 0.85], [5.042, 10.286, 1.05], [6.845, 10.369, 9.442], [0.362, 4.859, 7.325], [4.769, 4.253, 6.248], [8.342, 6.508, 3.494], [4.177, 4.247, 3.246], [3.342, 6.741, 3.007], [7.224, 6.047, 5.973], [3.943, 3.219, 0.588], [5.202, 9.906, 4.198], [4.88, 1.466, 9.79], [4.334, 1.934, 5.133], [5.588, 0.701, 7.36], [1.603, 5.99, 1.186], [1.132, 10.666, 7.154], [10.068, 2.212, 8.221], [0.56, 4.122, 10.127], [6.802, 7.705, 0.83], [4.363, 7.6, 10.256], [8.339, 10.157, 7.277], [3.552, 10.204, 6.295], [1.323, 3.419, 1.709], [10.096, 8.232, 0.805], [10.029, 6.226, 9.337], [8.162, 4.509, 7.909], [2.867, 2.056, 7.588], [1.567, 8.484, 5.715], [10.051, 1.502, 3.967], [10.211, 4.521, 4.996], [0.825, 2.54, 6.04], [1.807, 6.899, 8.604], [0.085, 9.055, 8.879], [6.236, 8.548, 7.548], [0.745, 6.525, 3.709], [2.748, 4.527, 8.672], [7.183, 8.428, 4.796], [2.394, 4.688, 5.777], [1.566, 8.472, 2.374], [10.605, 10.563, 1.924], [4.224, 6.675, 7.489], [1.371, 1.231, 9.461], [1.701, 9.664, 0.19], [9.904, 7.375, 6.152], [5.728, 6.357, 3.86], [7.216, 2.228, 8.753]], "Si": [[0.615, 4.651, 0.994], [7.844, 2.802, 1.432], [7.479, 9.305, 8.315], [4.614, 5.774, 2.866], [5.673, 6.803, 0.132], [6.125, 1.078, 8.835], [1.994, 10.036, 5.914], [0.626, 9.287, 1.323], [1.8, 6.876, 2.538], [0.805, 4.192, 5.925], [7.13, 6.815, 4.527]], "Zn": [[10.444, 2.106, 10.243], [5.599, 4.045, 0.122], [0.617, 7.863, 7.445], [3.074, 2.729, 9.483], [5.355, 9.442, 6.099], [8.51, 7.649, 1.916], [9.229, 5.643, 6.744], [8.484, 5.083, 9.819], [6.183, 6.599, 7.735], [9.448, 4.852, 3.291], [3.668, 9.486, 0.095], [8.843, 9.155, 5.829], [3.888, 0.521, 3.789], [6.642, 4.101, 6.33], [6.811, 9.709, 0.672]]}}, "run_times": ["melt and quench on the learned potential PET-MAD-S 1.6 (with VASP's single points, to correct its pressure), 4 runs (98 atoms): 1,935 to 3,551 s each on 16 vCPUs (AMD EPYC, Intel Xeon).", "r²SCAN+rVV10 relaxation in VASP, 6 runs (98 to 103 atoms): 516 to 2,294 s each on 16 vCPUs (AMD EPYC, Intel Xeon).", "r²SCAN response to a field in VASP, 4 runs (98 to 103 atoms): 818 to 1,632 s each on 16 vCPUs (AMD EPYC, Intel Xeon).", "r²SCAN+rVV10 force constants in VASP, 4 runs (98 to 103 atoms): 953 to 1,643 s each on 16 vCPUs (AMD EPYC, Intel Xeon).", "r²SCAN+rVV10 elastic constants in VASP, 6 runs (98 to 103 atoms): 1,552 to 3,150 s each on 16 vCPUs (AMD EPYC, Intel Xeon).", "HSE06 levels in VASP, 4 runs (98 to 103 atoms): 154 to 242 s each on 16 vCPUs (AMD EPYC, Intel Xeon).", "r²SCAN optical spectrum in VASP, 4 runs (98 to 103 atoms): 708 to 1,577 s each on 16 vCPUs (AMD EPYC, Intel Xeon).", "melt and quench on the learned potential PET-MAD-S 1.6 (with VASP's single points, to correct its pressure), 2 runs (103 atoms): 8,994 to 9,044 s each on 4 vCPUs (AMD EPYC)."]}